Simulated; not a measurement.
{"formula": "Y4Pd3Al16", "space_group": "P4/mmm", "property": "electric field gradients and quadrupole couplings", "method": {"name": "r²SCAN", "program": "our DFT code", "known_error": "In our tests on 74 crystals, 83 quadrupole couplings of various elements lay typically 10% from the measured ones, and within 25% four times in five, though small ones can be far off."}, "notes": ["The gradients are for atoms at rest. Vzz is the tensor's principal value of largest size. A coupling is the size of eQVzz/h, for the isotope's tabulated quadrupole moment Q (Stone, IAEA, INDC(NDS)-0833, 2021). A site's number counts its element's sites in the structure's order."], "caution": "Some of these results are doubtful; see the notes after them.", "structure": {"cell": {"a": 6.153, "c": 11.162}, "sites": [["Y", "4i", 0, 0.5, 0.1887], ["Pd", "1a", 0, 0, 0], ["Pd", "2e", 0, 0.5, 0.5], ["Al", "2g", 0, 0, 0.227], ["Al", "2h", 0.5, 0.5, 0.197], ["Al", "4j", 0.2865, 0.2865, 0], ["Al", "8r", 0.2549, 0.2549, 0.3771]], "relaxed_in": "r²SCAN", "starting_structure": "a calculated one from the Alexandria database"}, "values": {"sites": {"Y": {"Vzz_1e21_V_per_m2": 2.89, "asymmetry": 0.7}, "Pd1": {"Vzz_1e21_V_per_m2": null}, "Pd2": {"Vzz_1e21_V_per_m2": 0.63, "asymmetry": 0.73, "isotope": "105Pd", "quadrupole_coupling_size_MHz": 10.0, "highest_NQR_line_MHz": 2.77}, "Al1": {"Vzz_1e21_V_per_m2": -0.06, "asymmetry": 0.0, "Vzz_axis": "along c (towards a neighbouring Pd)", "isotope": "27Al", "quadrupole_coupling_size_MHz": 0.225, "highest_NQR_line_MHz": 0.067}, "Al2": {"Vzz_1e21_V_per_m2": 1.46, "asymmetry": 0.0, "Vzz_axis": "along c", "isotope": "27Al", "quadrupole_coupling_size_MHz": 5.16, "highest_NQR_line_MHz": 1.55}, "Al3": {"Vzz_1e21_V_per_m2": -1.06, "asymmetry": 0.85, "Vzz_axis": "at right angles to c", "isotope": "27Al", "quadrupole_coupling_size_MHz": 3.77, "highest_NQR_line_MHz": 1.02}, "Al4": {"Vzz_1e21_V_per_m2": 3.09, "asymmetry": 0.18, "Vzz_axis": "at 85° to its shortest bond (to Pd)", "isotope": "27Al", "quadrupole_coupling_size_MHz": 10.9, "highest_NQR_line_MHz": 3.26}}}, "ground_state": {"method": "r²SCAN", "program": "our DFT code", "energy_above_hull_meV_per_atom": 23, "magnetic_order": "none"}, "notes_on_the_results": {"notes": ["In 10²¹ V/m², Vzz comes out as −0.45 (asymmetry 0.00) at Pd1. That isn't given as a value, since it changes much with the k-points.", "By Löwdin's projections, Al2's p orbital along the axis of Vzz holds 0.67 electrons, and the two across it 0.78 each on average; Al3's p orbital along the axis of Vzz holds 0.77 electrons, and the two across it 0.72 each on average; Al4's p orbital along the axis of Vzz holds 0.59 electrons, and the two across it 0.79 each on average. These counts move charge from anions to cations, so they compare only between sites with like neighbours, and to about 0.03 electron. In our tests such counts followed large changes of a gradient, but not always those of about 10%.", "The gradient at Pd2 is what is left of large parts that cancel. In our repeats of gradients over 0.3 × 10²¹ V/m² that passed our other checks, our DFT code's and VASP's sizes differed by over a quarter at 3 of 36 sites of Pd and 12 of 55 of Pt.", "At Y and Pd2, a coarser mesh of k-points may change the gradient by up to a quarter, or by 0.04 × 10²¹ V/m² where it is small.", "Where the asymmetry is near 1, Vzz's sign and axis say little."]}, "run_times": {"this_property": ["Our DFT code, r²SCAN single point with electric field gradients, 2 runs (23 atoms): 9 s (192 k-points) and 14 s (432 k-points) on 16 vCPUs (AMD EPYC).", "Our DFT code, r²SCAN single point (23 atoms, 192 k-points): 13 s on 16 vCPUs (AMD EPYC).", "Together these used 9.6 vCPU-minutes."]}}